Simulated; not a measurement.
{"property": "hyperfine couplings of a paramagnetic defect, as ESR and ENDOR would see them", "host": "anatase TiO₂", "formula": "TiO2", "defect": "N on a site of O", "symbol": "N_O", "charge": 0, "spin_S": "1/2", "method": "Every coupling is calculated by DFT, and not measured, in the plane-wave PAW program VASP 6.6.1 (a patched build), with the tensors as in Szász, Hornos, Marsman and Gali (Phys. Rev. B 88, 075202). Each is under its method's name: the screened hybrid HSE06; DD-PBE0, an unscreened hybrid with a share of 1/ε∞ = 0.166 of exact exchange (with ε∞ from r²SCAN in our DFT code); the meta-GGA r²SCAN; or the GGA PBEsol. With less exact exchange a trapped carrier tends to spread further. The cell has 162 sites, on r²SCAN's lattice from our DFT code, with the Γ point alone, a cutoff of 400 eV and the PAW files N, O and Ti_sv. The starting structure and the spin came from an earlier search over sites, shapes and spins, in r²SCAN and HSE06 in our DFT code. HSE06 relaxed it at that spin, aiming at forces under 0.05 eV/Å. Each method was then made self-consistent at that one structure and spin, from HSE06's orbitals. The contact term includes VASP's perturbative term for the core's polarisation at N, O and Ti, which VASP finds with a GGA's potential in every method. The calculation is scalar-relativistic, with no spin–orbit coupling, and so has no g shift and no orbital term. It has no vibrations either. Nuclear spins, moments and abundances are from EasySpin's table, after Stone (IAEA INDC(NDS)-0658 and 0650).", "lab_check": "For nuclei other than transition-metal guests' own, the method passed its check against 73 measured couplings of 45 centres: HSE06's median error in a coupling's size was 7%, with 65 within 30%. DD-PBE0's was 7%, r²SCAN's 10% and PBEsol's 19%. HSE06's median error in 16 measured quadrupole couplings' sizes was 8%, and 58 of 71 centres had the point group of their source's model. Signs weren't checked, and many of the measured values were read from abstracts or from others' tables. Another 8 measured centres have no finished calculation.", "known_error": "In tests in HSE06 on a few centres, the largest coupling of the atom with the most spin changed by up to 7% in a cell twice as large (5 centres, in SiC, AlN, Si₃N₄ and HfO₂), by up to 3% with a higher cutoff and finer grids (9 centres), and by under 1% when relaxed further (10). In the first two of those tests, weaker couplings changed by up to 11% and 6%. All of those were at the Γ point. For five more centres in smaller cells of InGaZnO₄, In₂O₃ and ZnO, three of them at a mean-value point, the higher cutoff and finer grids changed none by over 4%. In narrower gaps the spin reaches further, and the errors are larger: for Se⁺ in Si, in PBEsol, 512 sites on a mesh changed the nearest Si's coupling by about 20%, and a weaker one by over a factor of two. Each PAW file was tested on a few small radicals or free ions, against all-electron X2C in PySCF in the same functional, with the coupling's operator by our own code. Each isotope below has VASP's error in a for the worst test with s-like spin, and for the worst with pure p or d spin, whose a comes from polarisation alone, where there was such a test. Those errors are percentages of the all-electron HSE06 value, and a positive one lies on the side away from zero. With p or d spin, much of r²SCAN's and PBEsol's difference from HSE06 in a is this error in the core's treatment, so b and the atoms' spins compare the functionals more fairly. The field gradients weren't tested in that way. Quadrupole couplings of B, Zn, Ga, Ge and In may be somewhat off. Searching 61 defects again, with three times the random moves, found a lower state at 7 of their 183 stable charges (4%).", "definitions": "Couplings are for H = S·A·I, with the state's whole spin S, and include the sign of the isotope's magnetic moment. The isotropic part a is the contact term. The axial part b is half of the dipolar principal value of largest size, so an axial tensor has a + 2b along its axis and a − b across it. At g = 2, 28.0 MHz splits a line by 1 mT. Vzz is the electric field gradient's principal value of largest size, and η is |Vxx − Vyy|/|Vzz|. In the methods other than HSE06, b and Vzz are from the principal values whose axes lie nearest to HSE06's. An atom's spin is the net spin, in electrons, of all the space that is nearer to it than to any other atom, so a vacancy's is shared among its neighbours. The parts by angular momentum are those within its PAW sphere, which misses much of a diffuse orbital and can take in some of a neighbour's. Places are in Å from the defect's middle. They and the axes are in the Cartesian frame of the primitive cell below. A small v is a vacancy.", "notes": ["In the search this charge was never the lowest, at any Fermi level in the gap, so it would be seen only out of equilibrium, as after light or irradiation."], "structure_in_HSE06": {"in_words": "One N lies on a 3-fold site of O, with 3 Ti at 1.98 to 2.07 Å and 2 O at 2.52 Å.", "atoms_as_element_x_y_z_spin": ["N 0.00 0.00 0.00 0.84", "Ti -1.95 0.00 0.35 -0.02", "Ti 1.95 0.00 0.35 -0.02", "Ti 0.00 0.00 -2.07 0.01", "O -1.91 0.00 -1.66 0.01", "O 1.91 0.00 -1.66 0.01"]}, "spin_on_all_atoms_by_element": {"HSE06": {"N": 0.84, "O": 0.19, "Ti": -0.03}, "DD-PBE0": {"N": 0.81, "O": 0.22, "Ti": -0.03}, "r²SCAN": {"N": 0.81, "O": 0.23, "Ti": -0.04}, "PBEsol": {"N": 0.72, "O": 0.3, "Ti": -0.02}}, "isotopes": {"¹⁴N": {"I": "1", "γ/2π_MHz/T": 3.078, "Q_barn": 0.02044, "natural_abundance_percent": 99.632, "tests_on_radicals": {"with s-like spin": {"all_electron_a_in_HSE06_MHz": 127, "VASP's_error_percent": {"HSE06": 2, "r²SCAN": 13, "PBEsol": 5}}, "with pure p spin": {"all_electron_a_in_HSE06_MHz": 26.2, "VASP's_error_percent": {"HSE06": 6, "r²SCAN": 67, "PBEsol": 22}}, "VASP's_error_in_b_in_HSE06_percent": 3}}, "¹⁷O": {"I": "5/2", "γ/2π_MHz/T": -5.774, "Q_barn": -0.0256, "natural_abundance_percent": 0.038, "tests_on_radicals": {"with s-like spin": {"all_electron_a_in_HSE06_MHz": -275, "VASP's_error_percent": {"HSE06": 3, "r²SCAN": 15, "PBEsol": 6}}, "with pure p spin": {"all_electron_a_in_HSE06_MHz": -58.8, "VASP's_error_percent": {"HSE06": 5, "r²SCAN": 69, "PBEsol": 19}}, "VASP's_error_in_b_in_HSE06_percent": 2}}, "⁴⁷Ti": {"I": "5/2", "γ/2π_MHz/T": -2.404, "Q_barn": 0.302, "natural_abundance_percent": 7.44, "tests_on_radicals": {"with pure d spin": {"all_electron_a_in_HSE06_MHz": 54.8, "VASP's_error_percent": {"HSE06": 21, "r²SCAN": -7}}, "with s-like spin": {"all_electron_a_in_HSE06_MHz": -40.1, "VASP's_error_percent": {"HSE06": -18, "r²SCAN": 28, "PBEsol": -20}}, "VASP's_error_in_b_in_HSE06_percent": 6}}}, "about_the_shells": "No symmetry was imposed on the runs. The approximate point group has those of the crystal's operations that keep the nearby atoms within 0.07 Å (0.2 Å in a flexible network, if its bonds match), and the main spins and their couplings within 15%, in HSE06 or on a mesh if one was run. Spins and tensors are averaged over it, since the supercell and its k-point often have less symmetry than the defect. Where they split like nuclei by more than that, the group found is too low. A shell is the nuclei of one element that lie about as far from the defect's middle and whose principal values match within about 5% of the largest, by symmetry or by chance. Its values are their mean, and its place, neighbours and axis are those of one of them. Only the defect's own atoms, those with the most spin and the most strongly coupled are given, and none that lies nearly as close to the defect's image in the next cell. The values are for one frozen structure, whose spin can be gathered on fewer atoms than ESR finds. A real centre that hops or tunnels between like distortions shows their average, and one on another of the host's sites may differ.", "approximate_point_group": "C2v", "shells": [{"nucleus": "¹⁴N", "count": 1, "role": "the defect's own and the one with the most spin in HSE06", "place_Å": "0.00 0.00 0.00", "neighbours": "3 Ti at 1.98 to 2.07 Å", "spin_on_each_atom": {"HSE06": 0.84, "DD-PBE0": 0.813, "r²SCAN": 0.811, "PBEsol": 0.719}, "spin_in_its_sphere_in_HSE06": {"s": 0.017, "p": 0.524}, "isotropic_a_MHz": {"HSE06": 19.5, "DD-PBE0": 16.8, "r²SCAN": 42.0, "PBEsol": 13.2}, "core's_part_of_a_in_HSE06_MHz": -38.0, "axial_b_MHz": {"HSE06": 35.9, "DD-PBE0": 35.1, "r²SCAN": 35.5, "PBEsol": 30.7}, "principal_values_in_HSE06_MHz": [91.4, -16.6, -16.1], "axis_of_b_in_HSE06": "0.00 1.00 0.00", "quadrupole_coupling_eQVzz/h_MHz": {"HSE06": 5.87, "DD-PBE0": 5.83, "r²SCAN": 5.75, "PBEsol": 5.51}, "η_in_HSE06": 0.04}, {"nucleus": "¹⁷O", "count": 4, "place_Å": "1.87 -1.88 0.74", "from_the_nearest_atom_with_the_most_spin_Å": 2.75, "neighbours": "3 Ti at 1.93 to 1.99 Å", "spin_on_each_atom": {"HSE06": 0.035, "DD-PBE0": 0.037, "r²SCAN": 0.039, "PBEsol": 0.048}, "spin_in_its_sphere_in_HSE06": {"s": 0.001, "p": 0.029}, "isotropic_a_MHz": {"HSE06": -10.2, "DD-PBE0": -9.5, "r²SCAN": -12.3, "PBEsol": -8.22}, "core's_part_of_a_in_HSE06_MHz": 4.78, "axial_b_MHz": {"HSE06": -5.78, "DD-PBE0": -6.18, "r²SCAN": -6.51, "PBEsol": -7.4}, "principal_values_in_HSE06_MHz": [-21.7, -4.51, -4.32], "axis_of_b_in_HSE06": "0.92 -0.30 0.27", "quadrupole_coupling_eQVzz/h_MHz": {"HSE06": -1.03, "DD-PBE0": -0.93, "r²SCAN": -0.8, "PBEsol": -0.78}, "η_in_HSE06": 0.67}, {"nucleus": "¹⁷O", "count": 2, "place_Å": "-1.91 0.00 -1.66", "from_the_nearest_atom_with_the_most_spin_Å": 2.52, "neighbours": "3 Ti at 1.92 to 2.00 Å", "spin_on_each_atom": {"HSE06": 0.014, "DD-PBE0": 0.016, "r²SCAN": 0.016, "PBEsol": 0.02}, "spin_in_its_sphere_in_HSE06": {"p": 0.013}, "isotropic_a_MHz": {"HSE06": -1.71, "DD-PBE0": -1.4, "r²SCAN": -2.2, "PBEsol": -0.83}, "core's_part_of_a_in_HSE06_MHz": 2.15, "axial_b_MHz": {"HSE06": -2.23, "DD-PBE0": -2.45, "r²SCAN": -2.46, "PBEsol": -3.0}, "principal_values_in_HSE06_MHz": [-6.18, 1.4, -0.36], "axis_of_b_in_HSE06": "0.00 1.00 0.00", "quadrupole_coupling_eQVzz/h_MHz": {"HSE06": -1.25, "DD-PBE0": -1.13, "r²SCAN": -0.97, "PBEsol": -0.78}, "η_in_HSE06": 0.46}, {"nucleus": "⁴⁷Ti", "count": 2, "place_Å": "-1.95 0.00 0.35", "from_the_nearest_atom_with_the_most_spin_Å": 1.98, "neighbours": "5 O at 1.92 to 2.00 Å and 1 N at 1.98 Å", "spin_on_each_atom": {"HSE06": -0.019, "DD-PBE0": -0.018, "r²SCAN": -0.022, "PBEsol": -0.017}, "spin_in_its_sphere_in_HSE06": {"s": -0.002, "p": -0.002, "d": -0.021}, "isotropic_a_MHz": {"HSE06": 4.11, "DD-PBE0": 3.74, "r²SCAN": 6.5, "PBEsol": 3.0}, "core's_part_of_a_in_HSE06_MHz": -1.38, "axial_b_MHz": {"HSE06": 0.21, "DD-PBE0": 0.2, "r²SCAN": 0.2, "PBEsol": 0.2}, "principal_values_in_HSE06_MHz": [4.54, 4.02, 3.77], "axis_of_b_in_HSE06": "0.75 0.00 0.67", "quadrupole_coupling_eQVzz/h_MHz": {"HSE06": 14.5, "DD-PBE0": 14.5, "r²SCAN": 14.7, "PBEsol": 14.8}, "η_in_HSE06": 0.86}, {"nucleus": "⁴⁷Ti", "count": 1, "place_Å": "0.00 0.00 -2.07", "from_the_nearest_atom_with_the_most_spin_Å": 2.07, "neighbours": "5 O at 1.92 to 2.00 Å and 1 N at 2.07 Å", "spin_on_each_atom": {"HSE06": 0.006, "DD-PBE0": 0.008, "r²SCAN": 0.005, "PBEsol": 0.014}, "spin_in_its_sphere_in_HSE06": {"s": -0.001}, "isotropic_a_MHz": {"HSE06": 3.39, "DD-PBE0": 3.16, "r²SCAN": 4.8, "PBEsol": 2.66}, "core's_part_of_a_in_HSE06_MHz": -0.23, "axial_b_MHz": {"HSE06": -0.49, "DD-PBE0": -0.47, "r²SCAN": -0.45, "PBEsol": -0.44}, "principal_values_in_HSE06_MHz": [4.3, 3.45, 2.41], "quadrupole_coupling_eQVzz/h_MHz": {"HSE06": -5.93, "DD-PBE0": -6.15, "r²SCAN": -6.65, "PBEsol": -7.02}, "η_in_HSE06": 0.62}, {"nucleus": "¹⁷O", "count": 2, "place_Å": "0.00 -1.88 -2.49", "from_the_nearest_atom_with_the_most_spin_Å": 3.12, "neighbours": "3 Ti at 1.92 to 1.99 Å", "spin_on_each_atom": {"HSE06": 0.009, "DD-PBE0": 0.01, "r²SCAN": 0.011, "PBEsol": 0.013}, "spin_in_its_sphere_in_HSE06": {"p": 0.007}, "isotropic_a_MHz": {"HSE06": -1.09, "DD-PBE0": -0.92, "r²SCAN": -1.89, "PBEsol": -0.55}, "core's_part_of_a_in_HSE06_MHz": 1.17, "axial_b_MHz": {"HSE06": -1.47, "DD-PBE0": -1.6, "r²SCAN": -1.75, "PBEsol": -1.96}, "principal_values_in_HSE06_MHz": [-4.03, 0.58, 0.19], "axis_of_b_in_HSE06": "0.00 -0.14 0.99", "quadrupole_coupling_eQVzz/h_MHz": {"HSE06": -1.19, "DD-PBE0": -1.08, "r²SCAN": -0.94, "PBEsol": -0.8}, "η_in_HSE06": 0.97}, {"nucleus": "¹⁷O", "count": 2, "place_Å": "-3.82 0.00 -0.12", "from_the_nearest_atom_with_the_most_spin_Å": 3.83, "neighbours": "3 Ti at 1.91 to 1.97 Å", "spin_on_each_atom": {"HSE06": -0.001, "DD-PBE0": 0.0, "r²SCAN": -0.001, "PBEsol": 0.0}, "isotropic_a_MHz": {"HSE06": 1.87, "DD-PBE0": 1.74, "r²SCAN": 1.92, "PBEsol": 1.56}, "core's_part_of_a_in_HSE06_MHz": -0.02, "axial_b_MHz": {"HSE06": 0.27, "DD-PBE0": 0.27, "r²SCAN": 0.29, "PBEsol": 0.24}, "principal_values_in_HSE06_MHz": [2.42, 1.73, 1.46], "axis_of_b_in_HSE06": "0.35 0.00 0.94", "quadrupole_coupling_eQVzz/h_MHz": {"HSE06": -1.01, "DD-PBE0": -0.92, "r²SCAN": -0.76, "PBEsol": -0.66}, "η_in_HSE06": 0.43}, {"nucleus": "¹⁷O", "count": 1, "place_Å": "0.00 0.00 -4.07", "from_the_nearest_atom_with_the_most_spin_Å": 4.07, "neighbours": "3 Ti at 1.92 to 2.00 Å", "spin_on_each_atom": {"HSE06": -0.002, "DD-PBE0": -0.002, "r²SCAN": -0.002, "PBEsol": -0.001}, "spin_in_its_sphere_in_HSE06": {"p": -0.001}, "isotropic_a_MHz": {"HSE06": 1.53, "DD-PBE0": 1.38, "r²SCAN": 1.53, "PBEsol": 1.13}, "core's_part_of_a_in_HSE06_MHz": -0.18, "axial_b_MHz": {"HSE06": -0.09, "DD-PBE0": -0.08, "r²SCAN": -0.09, "PBEsol": -0.04}, "principal_values_in_HSE06_MHz": [1.71, 1.54, 1.34], "quadrupole_coupling_eQVzz/h_MHz": {"HSE06": -1.32, "DD-PBE0": -1.22, "r²SCAN": -1.08, "PBEsol": -0.92}, "η_in_HSE06": 0.61}], "agreement_between_methods": {"about": "Each is against HSE06. The overlap is 1 − Σ|s − s′|/Σ(|s| + |s′|) over all atoms, and is 1 where their spins are the same. The counts and the mean are over the shells above that have a principal value of 5 MHz or more in HSE06, and the mean is of the changes' sizes, in the principal value whose axis lies nearest to that of HSE06's largest.", "DD-PBE0": {"overlap_of_the_atoms'_spins": 0.98, "shells_with_the_same_sign_of_a": "3 of 3", "same_strongest_shell": true, "mean_change_in_the_largest_principal_value_percent": 2}, "r²SCAN": {"overlap_of_the_atoms'_spins": 0.97, "shells_with_the_same_sign_of_a": "3 of 3", "same_strongest_shell": true, "mean_change_in_the_largest_principal_value_percent": 18}, "PBEsol": {"overlap_of_the_atoms'_spins": 0.89, "shells_with_the_same_sign_of_a": "3 of 3", "same_strongest_shell": true, "mean_change_in_the_largest_principal_value_percent": 12}}, "host_crystal": {"space_group": "I4_1/amd", "primitive_cell_Å": ["-3.7775 0.0000 0.0000", "0.0000 -3.7775 0.0000", "1.8888 1.8888 4.7904"], "supercell_matrix": [[2, -1, 2], [1, -2, -2], [4, 1, 1]], "nearest_image_Å": 12.8}, "run_times": ["a rough start in PBEsol or PBEsol+U, an HSE06 relaxation, and the couplings in HSE06 and then in the three other methods, in VASP (162 atoms): 7,359 s on 16 vCPUs (AMD EPYC)."]}